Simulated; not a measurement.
{"formula": "MgCoP", "space_group": "P4/nmm", "property": "electric field gradients and quadrupole couplings", "method": {"name": "r²SCAN", "program": "dft", "known_error": "In our tests on 74 crystals, none a known magnet or with a U, 83 quadrupole couplings lay typically 10% from the measured ones, but small ones can be far off, and in four salts with nearly degenerate d orbitals Fe's Mössbauer splittings were mostly 1.6 to 3 times too large."}, "notes": ["The gradients are for atoms at rest. Vzz is the tensor's principal value of largest size. A coupling is the size of eQVzz/h, for the isotope's tabulated quadrupole moment Q (Stone, IAEA, INDC(NDS)-0833, 2021).", "The gradients are those of the magnetic state, whose order, uneven filling of the orbitals or slight distortion can give a site a gradient or an asymmetry that the structure's symmetry forbids. Where it makes a site's atoms differ, the largest is given. An NQR line leaves out the hyperfine field of that order, which would split it.", "The remaining notes are on the crystal's structure and ground state.", "r²SCAN puts the magnetic metals Cr, Fe and Co too low in energy beside many of their compounds, so one that has been made can seem unstable, most of all where that element is among its competing phases.", "r²SCAN can give a metal moments that are too large, or that the real one lacks, and can choose the wrong order."], "caution": "Some of these results are doubtful; see the notes after them.", "values": {"sites": {"Mg": {"Vzz_1e21_V_per_m2": -1.35, "asymmetry": 0.0, "isotope": "25Mg", "quadrupole_coupling_size_MHz": 6.51, "highest_NQR_line_MHz": 1.95}, "Co": {"Vzz_1e21_V_per_m2": -0.9, "asymmetry": 0.0, "Vzz_axis": "along c", "isotope": "59Co", "quadrupole_coupling_size_MHz": 9.1, "highest_NQR_line_MHz": 1.95}, "P": {"Vzz_1e21_V_per_m2": -1.91, "asymmetry": 0.0}}}, "structure": {"origin_choice": 2, "cell": {"a": 3.772, "c": 5.812}, "sites": [["Mg", "2c", 0.25, 0.25, 0.3301], ["Co", "2a", 0.75, 0.25, 0], ["P", "2c", 0.25, 0.25, 0.7847]], "relaxed_in": "r²SCAN", "starting_structure": "a calculated one from the Alexandria database"}, "ground_state": {"method": "r²SCAN", "program": "dft", "energy_above_hull_meV_per_atom": 59, "magnetic_order": "antiferromagnetic"}, "notes_on_the_results": {"notes": ["By Löwdin's projections, Co's d orbitals hold 8.11 electrons, and dxy + dx²−y² − (dxz + dyz)/2 − dz² is −0.12, with z along the axis of Vzz. These counts move charge from anions to cations, so they compare only between sites with like neighbours, and to about 0.03 electron. A positive imbalance makes Vzz more positive, but uneven p orbitals, which aren't counted, often outweigh it.", "At Mg and P, a coarser mesh of k-points may change the gradient by up to a quarter, or by 0.04 × 10²¹ V/m² where it is small.", "The remaining notes are on the crystal's structure and ground state.", "Another structure of this formula, one from OQMD in space group Pnma, lies 6 meV per atom below the crystal."]}, "run_times": {"this_property": ["r²SCAN single point with electric field gradients, 2 runs (12 atoms, spin-polarised): 10 s (486 k-points) and 24 s (1,152 k-points) on 16 vCPUs (AMD EPYC).", "r²SCAN single point (12 atoms, 588 k-points, spin-polarised): 21 s on 16 vCPUs (AMD EPYC).", "Together these used 15 vCPU-minutes."]}}